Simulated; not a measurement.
{"formula": "FeI2", "space_group": "P-3m1", "property": "relaxed structure and ground state", "method": {"name": "PBE0", "program": "dft", "in_general": "The crystal is relaxed with density functional theory in a plane-wave PAW code, using PBE0, a hybrid functional with a quarter of exact exchange, with spin. DFT starts from a learned potential's guess (PET-MAD or PET-OMat) where that lies near the starting structure, and from the starting structure too where the guess goes far. A few collinear magnetic orders are tried wherever a moment survives, and the relaxation keeps the starting symmetry unless such an order lowers it. All this is at 0 K, for perfectly ordered crystals, without zero-point energy, spin–orbit coupling, a Hubbard U or long-range dispersion forces. Here r²SCAN relaxes each crystal first and searches its magnetic orders. PBE0 then relaxes it again on a coarser k-mesh, and its energy is corrected to the usual mesh by the change that r²SCAN shows between the two. In HSE06, where we tested it, that leaves an error of about 2 meV per atom in an insulator, and up to 20 in a metal. Where both functionals give a crystal no moments and a gap of over 0.15 eV, and r²SCAN shows that the coarser mesh displaces its structure, that is corrected in the same way."}, "caution": "Some of these results are doubtful; see the notes after them.", "structure": {"cell": {"a": 4.082, "c": 7.555}, "sites": [["Fe", "1a", 0, 0, 0], ["I", "2d", "1/3", "2/3", 0.2132]], "relaxed_in": "PBE0", "starting_structure": "a calculated one from the Materials Project", "before_relaxation": {"space_group": "P-3m1", "cell": {"a": 4.038, "c": 7.041}, "sites": [["Fe", "1a", 0, 0, 0], ["I", "2d", "1/3", "2/3", 0.2272]]}}, "values": {"volume_Å3_per_atom": 36.34, "density_g_per_cm3": 4.72, "formation_energy_eV_per_atom": -0.653, "band_gap_eV": 3.67, "magnetic_order": "antiferromagnetic", "net_spin_moment_μB_per_formula_unit": 0.0, "largest_atomic_spin_moment_μB": 3.65}, "measured": ["Measured at an unlisted temperature: a = 4.040 Å and c = 6.750 Å (Wyckoff, Crystal Structures, volume 1, 1963; COD 9009103). The relaxed volume is 14.3% larger. Only the cell is compared, since that entry's coordinates are uncertain."], "notes_on_the_results": {"notes": ["Relaxed FeI₂: space group P-3m1, 3 atoms in the primitive cell, 36.34 Å³ per atom, 4.72 g/cm³", "Neighbours: Fe has 6 I at 2.85 Å [FeI₆ octahedron]. I has 3 Fe at 2.85 Å.", "The strongest bonds, judged by their lengths, form layers, and the shortest contact between those is I–I at 4.93 Å.", "Formation energy: −0.653 eV per atom, from ferromagnetic bcc Fe (space group Im-3m) and solid I₂ (space group Cmce).", "Magnetism: undecided, since the states that were compared may fill their orbitals differently. The results here are for the one that ends lowest, which is antiferromagnetic, with no net moment. That doubt is from r²SCAN's search. Spins are opposed in 2/3 of the Fe–Fe pairs at 4.08 Å. The moments within atomic spheres, whose radii are about 0.4 of each atom's shortest bond and so grow with it, are Fe ±3.65 μB. r²SCAN searched the magnetic orders from 11 collinear starts, and its best with opposed spins was then relaxed in PBE0, as were parallel spins. In PBE0 it lies 3.0 meV per Fe below them, give or take 12 on these k-meshes, which is too little to rank them. So that difference isn't given as the energy between orders.", "This state strains the crystal by up to 0.8%, which is averaged out in the structure above.", "PBE0 began from r²SCAN's result, and ran on a coarser k-mesh. r²SCAN makes this crystal a metal, unlike PBE0, so it can't correct the energy for that mesh, which may leave it off by a few meV per atom.", "r²SCAN had relaxed the crystal to 33.50 Å³ per atom.", "Band gap (PBE0): 3.67 eV on the run's own k-mesh. The search for edges between its points didn't find this state of the orbitals again, so the gap may be smaller."], "on_the_method": {"caveats": ["The search for edges between its points didn't find this state of the orbitals again, so the gap may be smaller."]}}, "run_times": {"this_calculation": ["r²SCAN single point, 15 runs: from 2 s (3 atoms, 196 k-points, light settings) to 55 s (12 atoms, 24 k-points, spin-polarised) on 4 vCPUs, summing to 4.3 min.", "r²SCAN single point, 6 runs (spin-polarised): from 12 s (12 atoms, 64 k-points, light settings) to 69 s (12 atoms, 192 k-points) on 16 vCPUs, summing to 3.8 min.", "r²SCAN relaxation (3 atoms, 405 k-points, spin-polarised, 9 steps): 2.1 min on 4 vCPUs (Intel Xeon).", "r²SCAN relaxation, 5 runs (spin-polarised): from 35 s (6 atoms, 96 k-points, 9 steps) to 2.2 min (12 atoms, 48 k-points, 12 steps) on 16 vCPUs, summing to 5.6 min.", "PBE0 single point, 2 runs (12 atoms, 48 k-points, spin-polarised): 7.6 to 21 min each on 32 vCPUs (Intel Xeon).", "PBE0 single point, 3 runs (spin-polarised): from 1.7 min (3 atoms, 192 k-points) to 16 min (12 atoms, 36 k-points) on 16 vCPUs, summing to 19 min.", "PBEsol+U single point, 8 runs (spin-polarised): from 4 s (3 atoms, 36 k-points) to 14 s (12 atoms, 6 k-points) on 4 vCPUs (Intel Xeon), summing to 58 s.", "PBEsol+U search for the lowest filling of the orbitals, 2 runs (spin-polarised, light settings): 32 s (3 atoms, 36 k-points) and 35 s (12 atoms, 6 k-points) on 4 vCPUs (Intel Xeon).", "PBE0 relaxation (12 atoms, 48 k-points, spin-polarised, 10 steps): 78 min on 32 vCPUs (AMD EPYC).", "PBE0 relaxation, 3 runs (spin-polarised): from 55 s (3 atoms, 81 k-points, 2 steps) to 22 min (3 atoms, 192 k-points, 10 steps) on 16 vCPUs, summing to 39 min.", "r²SCAN single point with band energies (12 atoms, 192 k-points, bands at 168 k-points, spin-polarised): 73 s on 16 vCPUs (AMD EPYC).", "PBE0 single point with band energies (12 atoms, 36 k-points, bands at 3 k-points, spin-polarised): 22 min on 16 vCPUs (Intel Xeon).", "Together these used 82 vCPU-hours."]}}